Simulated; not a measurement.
{"material": "amorphous SiO₂/largely crystalline HfO₂ with an oxide layer of Tl", "family": "dipole layers between amorphous silica and largely crystalline hafnia", "design": {"dopant": "Tl", "codopant": null, "share": 50}, "added_cations_1e14_per_cm2": {"Tl": 7.26}, "method": "Learned potentials made this structure. NEP89 quenched the two films, and PET-MAD relaxed them, and then, with every mass set to 25 u, melted the middle of the stack at 5000 K, held it at 3200 K for 4.5 ps, cooled it to 1400 K in 9 ps and then to 100 K, and relaxed it. r²SCAN at 500 eV (PAW, Γ point, dipole correction) then relaxed it for up to 12 steps, towards 0.12 eV/Å. Atoms tagged 0 stayed where the potentials put them, and those tagged 2 moved as one body. The undoped stacks' and crystalline oxides' values were calculated beforehand in the DFT code, with the same PAW files. A threshold shift is the vacuum step of a blank, which is the same stack with a layer of HfO₂, less this stack's.", "check_against_measurements": "This method missed its check: for six elements, differences between mean shifts were 0.32 V off, where 0.25 was allowed and predicting no change gives 0.44. That supports a large change's direction, and not its size. The other quantities are unchecked. No measured shift was compared for Tl.", "limits": "There is no silicon channel, gate metal or fixed charge, and the layer was put at the interface by hand. The potentials have no explicit long-range electrostatics. PET-MAD's energies favour large dipoles more than r²SCAN's do, so it probably exaggerates differences between layers. The slab's free faces can set its gap. The melt's height is fixed by an assumed volume for each oxide, which the added thickness mostly repeats.", "note": "This is one small glass. Its step scatters from glass to glass by 0.6 to 1.2 V, depending on the layer, so only the mean of many is a prediction. A state's shares are as the DFT code divides it among the atoms, and another division would give other shares.", "zero_of_the_shifts": "The blank only adds HfO₂ to HfO₂, which should shift nothing, yet its vacuum step lies 0.26 ± 0.05 V from that of the stack with no layer, for an unknown cause. So the zero of these shifts is unsure by about that much, and those from the blank were mostly more negative than the measured ones.", "threshold_shift_of_all_cells_V": {"mean": -1.111, "standard_error": 0.082, "cells": 122, "mean_from_the_stack_with_no_layer": -0.859}, "r2SCAN": {"vacuum_step_hafnia_less_silica_eV": -1.408, "slab_gap_eV": 3.065, "highest_filled_state_shares": {"O": 0.57, "Si": 0.02, "Hf": 0.01, "Tl": 0.39}, "lowest_empty_state_shares": {"O": 0.23, "Si": 0.0, "Hf": 0.09, "Tl": 0.69}, "threshold_shift_V": 0.66, "largest_force_left_eV_per_angstrom": 0.435, "dopants": {"Tl": {"effective_coordination_number": 2.46, "oxygen_bond_angstrom": 2.487, "share_of_its_oxygens_on_Si": 0.38, "share_of_its_oxygens_on_Hf": 0.69}}, "Si_O_Si_bridges": 46, "oxygens_on_one_Si": 4, "O_O_bonds": 0}, "structure_from_the_learned_potentials": {"cell_angstrom": [10.5, 10.5, 29.0], "elements": "O Si Si O Si Si O O O O O O O O Si Si O Si O O Si O Si O O O O O O O O O Si Si Si Si O Si O O O O O O O O O Si Si Si O O Si O Si Si Si O O Si O Si O O O O O O O O Si O O O O Hf O Hf Hf O O Hf O O Hf O O O O O O O O O Hf O O O O Hf Hf O Hf Hf Hf O O Hf O Hf O O Hf Hf Hf O Hf O Hf Hf O Hf O O O O O O O O O O O O Hf O O Hf O O Hf Hf O O Tl O O Tl O O Tl Tl Tl Tl Tl Tl", "tags": "001111010100100111101010100001111000001110011111100001000101111000001001212112212111211222221112121212211222212222211212111111122121111222211212111111111111", "positions_angstrom": [[3.792, 8.636, 7.608], [7.759, 6.128, 5.875], [9.961, 1.226, 9.455], [4.689, 1.416, 11.771], [0.149, 8.672, 8.91], [2.099, 9.474, 10.991], [2.529, 9.743, 5.679], [4.129, 5.273, 9.834], [0.84, 8.974, 7.482], [9.668, 7.361, 8.988], [9.82, 1.981, 8.01], [0.315, 0.647, 5.99], [1.289, 8.402, 10.034], [5.934, 2.507, 5.584], [5.158, 8.145, 8.349], [5.947, 0.423, 11.658], [8.097, 3.48, 11.844], [3.168, 1.203, 9.009], [7.179, 1.023, 12.516], [5.305, 6.587, 7.967], [1.763, 2.949, 10.762], [7.894, 6.068, 7.486], [5.012, 5.345, 11.195], [7.062, 10.428, 5.539], [6.567, 2.992, 9.679], [6.581, 5.103, 5.427], [7.075, 1.338, 7.736], [5.059, 8.904, 5.301], [7.426, 7.683, 5.466], [5.098, 8.299, 9.928], [3.182, 8.565, 11.79], [6.284, 0.385, 10.08], [7.524, 4.084, 10.438], [0.003, 4.905, 6.014], [1.467, 10.311, 6.763], [2.9, 5.617, 5.808], [6.392, 8.9, 7.606], [5.436, 4.038, 5.892], [4.599, 4.12, 12.129], [4.902, 6.741, 12.044], [8.751, 1.46, 10.5], [0.161, 3.307, 5.86], [8.515, 2.015, 5.688], [6.573, 5.326, 10.817], [1.082, 10.074, 12.043], [0.724, 1.775, 10.292], [2.967, 2.662, 9.686], [8.514, 1.906, 12.069], [6.111, 1.573, 8.98], [7.073, 1.446, 6.118], [10.377, 5.223, 7.612], [4.625, 1.343, 8.316], [3.629, 8.592, 5.972], [8.735, 4.814, 9.623], [6.535, 8.962, 5.967], [9.963, 1.967, 6.39], [4.356, 5.309, 8.231], [2.459, 2.601, 12.263], [9.2, 5.596, 5.292], [4.078, 2.661, 12.612], [2.988, 10.494, 10.082], [4.724, 8.257, 11.491], [9.926, 10.085, 9.299], [1.372, 5.433, 5.34], [4.016, 4.548, 5.221], [2.956, 5.472, 7.433], [5.168, 4.098, 7.507], [2.117, 0.875, 7.837], [9.606, 1.556, 13.153], [3.246, 7.139, 5.4], [9.157, 5.873, 8.465], [5.653, 9.4, 12.19], [4.227, 7.449, 23.779], [4.212, 3.882, 20.149], [0.73, 10.264, 23.734], [5.958, 10.335, 19.698], [4.388, 1.024, 19.666], [0.729, 3.644, 22.244], [4.23, 8.895, 22.257], [9.293, 4.083, 17.948], [5.981, 5.059, 21.763], [2.369, 5.312, 19.608], [4.54, 2.446, 14.113], [7.687, 6.357, 19.947], [4.228, 3.643, 22.247], [7.453, 1.092, 19.481], [2.057, 1.543, 18.76], [5.981, 10.309, 21.773], [0.728, 5.009, 23.72], [7.727, 10.263, 23.734], [7.731, 5.01, 23.72], [2.479, 5.058, 21.764], [7.739, 3.844, 20.061], [0.682, 9.55, 20.033], [2.534, 10.382, 19.629], [7.726, 2.205, 23.775], [5.174, 4.894, 15.564], [7.726, 7.45, 23.778], [4.222, 9.032, 20.132], [5.978, 6.305, 23.349], [7.692, 7.745, 18.54], [4.227, 2.203, 23.778], [0.729, 8.897, 22.26], [9.533, 5.235, 19.582], [7.907, 2.698, 18.255], [2.48, 2.529, 21.962], [9.479, 7.782, 21.968], [7.729, 8.896, 22.258], [9.478, 10.309, 21.778], [5.962, 5.114, 19.599], [5.978, 7.782, 21.966], [2.478, 10.31, 21.775], [9.478, 6.304, 23.35], [9.477, 1.062, 23.359], [2.478, 6.305, 23.349], [2.553, 9.127, 18.084], [5.519, 3.014, 15.796], [0.729, 2.206, 23.774], [9.354, 10.441, 19.544], [5.978, 1.058, 23.356], [5.987, 6.575, 18.015], [0.748, 7.865, 17.941], [9.361, 9.108, 18.08], [4.209, 1.981, 16.754], [0.712, 4.07, 20.142], [2.658, 6.672, 17.928], [0.703, 6.555, 19.559], [9.478, 2.53, 21.964], [4.233, 10.261, 23.731], [7.364, 2.312, 16.295], [4.23, 5.009, 23.72], [9.262, 6.642, 17.948], [0.667, 7.356, 16.125], [9.57, 1.411, 18.261], [4.255, 7.758, 18.504], [9.479, 5.058, 21.762], [5.977, 2.53, 21.963], [7.727, 3.644, 22.245], [2.479, 7.784, 21.967], [5.898, 3.583, 18.149], [3.803, 2.625, 18.548], [2.478, 1.06, 23.357], [7.736, 9.098, 20.128], [0.729, 7.45, 23.778], [9.542, 5.717, 15.682], [2.574, 4.121, 18.024], [4.254, 6.358, 19.906], [6.241, 6.789, 15.131], [5.977, 9.09, 18.115], [1.155, 4.39, 10.749], [8.674, 0.417, 15.472], [0.525, 6.064, 12.014], [1.435, 0.888, 14.007], [9.373, 9.323, 12.282], [2.599, 5.382, 15.722], [0.739, 2.618, 16.97]]}, "structure_after_r2SCAN": {"cell_angstrom": [10.5, 10.5, 29.0], "elements": "O Si Si O Si Si O O O O O O O O Si Si O Si O O Si O Si O O O O O O O O O Si Si Si Si O Si O O O O O O O O O Si Si Si O O Si O Si Si Si O O Si O Si O O O O O O O O Si O O O O Hf O Hf Hf O O Hf O O Hf O O O O O O O O O Hf O O O O Hf Hf O Hf Hf Hf O O Hf O Hf O O Hf Hf Hf O Hf O Hf Hf O Hf O O O O O O O O O O O O Hf O O Hf O O Hf Hf O O Tl O O Tl O O Tl Tl Tl Tl Tl Tl", "tags": "001111010100100111101010100001111000001110011111100001000101111000001001212112212111211222221112121212211222212222211212111111122121111222211212111111111111", "positions_angstrom": [[3.792, 8.636, 7.608], [7.759, 6.128, 5.875], [9.9, 1.22, 9.446], [4.59, 1.458, 12.067], [0.124, 8.708, 8.917], [2.051, 9.576, 11.072], [2.529, 9.743, 5.679], [4.111, 5.29, 9.835], [0.84, 8.974, 7.482], [9.687, 7.359, 8.985], [9.82, 1.981, 8.01], [0.315, 0.647, 5.99], [1.235, 8.53, 10.083], [5.934, 2.507, 5.584], [5.158, 8.145, 8.349], [5.844, 0.504, 11.732], [8.038, 3.515, 11.818], [3.16, 1.218, 9.004], [7.123, 1.086, 12.524], [5.305, 6.587, 7.967], [1.665, 3.028, 10.601], [7.894, 6.068, 7.486], [4.996, 5.389, 11.194], [7.062, 10.428, 5.539], [6.536, 3.054, 9.637], [6.581, 5.103, 5.427], [7.075, 1.338, 7.736], [5.059, 8.904, 5.301], [7.426, 7.683, 5.466], [5.096, 8.339, 9.922], [3.142, 8.59, 11.782], [6.151, 0.505, 10.153], [7.487, 4.131, 10.418], [0.003, 4.905, 6.014], [1.467, 10.311, 6.763], [2.9, 5.617, 5.808], [6.392, 8.9, 7.606], [5.436, 4.038, 5.892], [4.628, 4.144, 12.129], [4.864, 6.788, 12.033], [8.681, 1.485, 10.468], [0.161, 3.307, 5.86], [8.515, 2.015, 5.688], [6.552, 5.387, 10.795], [1.114, 10.173, 12.191], [0.675, 1.776, 10.254], [2.919, 2.706, 9.593], [8.456, 1.944, 12.031], [6.097, 1.616, 8.974], [7.073, 1.446, 6.118], [10.377, 5.223, 7.612], [4.625, 1.343, 8.316], [3.629, 8.592, 5.972], [8.717, 4.835, 9.623], [6.535, 8.962, 5.967], [9.963, 1.967, 6.39], [4.356, 5.309, 8.231], [2.315, 2.781, 12.111], [9.2, 5.596, 5.292], [3.861, 2.796, 12.624], [2.979, 10.571, 10.145], [4.684, 8.305, 11.474], [9.848, 10.1, 9.242], [1.372, 5.433, 5.34], [4.016, 4.548, 5.221], [2.956, 5.472, 7.433], [5.168, 4.098, 7.507], [2.117, 0.875, 7.837], [9.543, 1.634, 13.122], [3.246, 7.139, 5.4], [9.157, 5.873, 8.465], [5.582, 9.457, 12.205], [2.232, 8.599, 23.723], [2.222, 5.004, 20.054], [-1.265, 11.413, 23.678], [3.986, 11.45, 19.641], [2.442, 2.154, 19.517], [-1.266, 4.793, 22.188], [2.235, 10.045, 22.201], [7.4, 5.243, 17.933], [3.986, 6.208, 21.706], [0.384, 6.432, 19.545], [3.856, 2.768, 14.222], [5.69, 7.489, 19.853], [2.234, 4.792, 22.19], [5.499, 2.182, 19.446], [0.119, 2.68, 18.67], [3.986, 11.458, 21.716], [-1.267, 6.159, 23.663], [5.732, 11.412, 23.678], [5.736, 6.16, 23.663], [0.484, 6.207, 21.707], [5.744, 4.996, 20.032], [-1.285, 10.639, 19.948], [0.57, 11.535, 19.57], [5.732, 3.355, 23.719], [3.359, 5.75, 15.195], [5.732, 8.6, 23.722], [2.237, 10.174, 20.075], [3.983, 7.455, 23.293], [5.7, 8.872, 18.456], [2.232, 3.353, 23.721], [-1.266, 10.047, 22.203], [7.58, 6.415, 19.532], [6.072, 3.815, 18.314], [0.485, 3.678, 21.906], [7.484, 8.932, 21.912], [5.734, 10.046, 22.202], [7.483, 11.459, 21.722], [3.98, 6.224, 19.522], [3.983, 8.932, 21.91], [0.483, 11.459, 21.719], [7.483, 7.454, 23.293], [7.482, 2.211, 23.302], [0.484, 7.454, 23.293], [0.59, 10.282, 18.032], [3.822, 3.98, 15.852], [-1.266, 3.355, 23.718], [7.375, 11.552, 19.536], [3.983, 2.208, 23.3], [3.984, 7.662, 17.93], [-1.215, 9.062, 17.921], [7.344, 10.302, 17.991], [2.203, 3.181, 16.567], [-1.26, 5.223, 20.096], [0.66, 7.818, 17.866], [-1.257, 7.705, 19.513], [7.483, 3.68, 21.908], [2.238, 11.411, 23.675], [5.638, 3.316, 16.434], [2.235, 6.158, 23.664], [7.324, 7.824, 17.891], [-1.3, 8.736, 16.05], [7.745, 2.604, 18.436], [2.267, 8.883, 18.45], [7.485, 6.207, 21.706], [3.982, 3.679, 21.907], [5.732, 4.794, 22.189], [0.484, 8.933, 21.911], [3.965, 4.689, 18.056], [1.841, 3.759, 18.413], [0.484, 2.21, 23.301], [5.742, 10.192, 20.071], [-1.266, 8.599, 23.722], [7.716, 7.002, 15.579], [0.584, 5.251, 17.93], [2.274, 7.492, 19.844], [4.444, 7.679, 15.149], [3.989, 10.203, 18.059], [1.041, 4.458, 10.483], [6.985, 1.369, 15.564], [0.488, 6.157, 11.769], [1.203, 1.288, 14.185], [9.443, 9.5, 12.982], [0.776, 6.434, 15.711], [-1.224, 3.658, 16.851]]}, "run_times": ["melt and quench of 2 cells with the learned potential PET-MAD, 64 runs (156 atoms): 1,839 to 5,260 s each on 4 vCPUs (AMD EPYC, Intel Xeon).", "r²SCAN relaxation, 122 runs (156 atoms): 89 to 1,435 s each on 16 vCPUs (AMD EPYC, Intel Xeon).", "HSE06 single point, 4 runs (156 atoms): 441 to 870 s each on 16 vCPUs (AMD EPYC, Intel Xeon)."]}